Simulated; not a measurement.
{"material": "amorphous Ti₀.₉Dy₀.₁O₁.₉₅ on Ga₂AsP", "family": "amorphous insulators on silicon, germanium and other cubic channels", "design": {"channel": "Ga2AsP", "host": "Ti", "guest": "Dy", "share": 0.1, "nitrogen": 0}, "what": "one periodic stack of amorphous Ti₀.₉Dy₀.₁O₁.₉₅ and Ga₂AsP(001), with two interfaces", "formula": "Dy4Ga48Ti38As20O94P20", "method": "A stack is periodic, with two abrupt interfaces on Ga₂AsP(001), and has no native oxide, interlayer, hydrogen or fixed charge. Both of the channel's faces end in Ga. The insulator has just enough extra anions to take the electrons of the faces' cut bonds. The channel is an unstrained, ordered cell of eight atoms, and not a random alloy. The insulator was melted and quenched between the faces by the learned potential PET-MAD, with every mass set to 25 u, under restraints that keep the channel whole, its back bonds free of anions, the anions apart and the film unpolarised. Then r²SCAN relaxed it for up to about eight steps at one k-point, with the channel's inner planes held, and lined up the two sides by the potentials at their atoms. The insulator's edges are medians over 6 cells of the glass alone, which PET-MAD quenched and r²SCAN relaxed. They are from PBE0 with 1/ε∞ of exact exchange, in one snapshot of PET-MAD's zero-point and 300 K vibrations. The channel's edges are HSE06's at r²SCAN's lattice, with the valence edge raised as spin–orbit coupling raises r²SCAN's. The code is our DFT code, but for the channel's lattice and spin–orbit shift and the glass's ε∞, which are VASP's.", "check_against_measurements": {"summary": "This method failed its check, against internal photoemission from one group on 12 channels and photoemission from seven groups on silicon. Between channels, a change in the insulator's conduction edge over the channel's valence edge was 0.68 eV off (root mean square), where 0.5 was allowed and predicting no change gives 0.70. A change of insulator was 0.69 eV off for electrons, against 0.64, and 0.87 for holes, against 0.92. Without silica, both were about twice as far off as predicting no change. Against internal photoemission, the conduction edges of insulators other than silica lay 0.5 eV too low on silicon, on average, and 0.5 eV too high on germanium. Barriers for holes were 0.7 eV too high on average, and Al₂O₃'s and HfO₂'s on silicon 0.9 to 2.3 eV too high. Nine of the alloy channels weren't compared, SiGe among them. The channel's gap, which the barrier for electrons subtracts, is unchecked, as are the density, the permittivity and the bonds.", "properties": {}}, "known_limit": "Where our DFT code holds a lanthanide's 4f shell in the core, it uses pslibrary's PAW files with an added f projector. That projector was set by agreement with VASP, so a repeat in VASP isn't wholly independent.", "caveats": ["The potential feels no long-range field, and it sets where the ions near the interface end up, and so the interface's dipole. Melting eight pairs again in r²SCAN moved their mean barriers by up to 0.7 eV, and the standard errors leave that out.", "A stack has a gap if r²SCAN gives it over 0.3 eV at its one k-point. The others are averaged in, and the mean is unsound if they are the majority.", "The learned potential treated Dy as Y. DFT has Dy with its 4f shell in the core, so the edges leave out any 4f levels.", "By our own rule, a cell is partly crystallised if its cations' strongest Bragg peak is over half a perfect crystal's. Glassy ones have 0.15 to 0.4 of it, and some lie between.", "The hybrid's gaps of these glasses can miss those of real films by about 2 eV either way. Silica's is 9.9 eV against a measured 8.9 (Afanas'ev and Stesmans, 2000)."], "this_stack": {"electron_barrier_ev": 0.397, "hole_barrier_ev": 2.342, "r2scan_gap_at_one_k_point_ev": 1.663}, "mean_of_all_stacks": {"electron_barrier_ev": 0.248, "hole_barrier_ev": 2.492, "percent_with_a_gap": 100.0}, "partly_crystallised": false, "strongest_bragg_peak_of_the_cations": 0.219, "mean_atom_of_the_channel_faces": {"bonds_to_insulator_anions": 1.938, "bonds_to_insulator_cations": 0.188, "bonds_along_the_face": 0.0, "share_with_under_four_bonds": 0.125}, "largest_force_left_ev_angstrom": 0.25, "quench_ps": 13.8, "structure_from_learned_potential": {"lattice_angstrom": [[11.115, 0.0, 0.0], [0.0, 11.115, 0.0], [0.0, 0.0, 30.533]], "sites_fractional": [["Ga", 0.0334, 0.0273, 0.4434], ["Ga", 0.238, 0.2231, 0.4615], ["Ga", 0.0514, 0.5264, 0.4588], ["Ga", 0.2708, 0.7395, 0.4667], ["Ga", 0.4808, 0.9708, 0.4423], ["Ga", 0.7301, 0.2762, 0.4609], ["Ga", 0.5211, 0.5269, 0.4558], ["Ga", 0.726, 0.7399, 0.4597], ["P", 0.1361, 0.374, 0.4142], ["As", 0.3753, 0.1309, 0.408], ["P", 0.1321, 0.8679, 0.4106], ["As", 0.3731, 0.6247, 0.4104], ["P", 0.6218, 0.3856, 0.4093], ["As", 0.8592, 0.1322, 0.4151], ["P", 0.6296, 0.865, 0.4057], ["As", 0.8813, 0.6273, 0.4173], ["Ga", 0.0008, 0.2531, 0.3677], ["Ga", 0.2444, 0.9987, 0.3642], ["Ga", 0.0027, 0.7532, 0.3664], ["Ga", 0.246, 0.4977, 0.3649], ["Ga", 0.5057, 0.2543, 0.3638], ["Ga", 0.7478, 0.0024, 0.3643], ["Ga", 0.5017, 0.7457, 0.3627], ["Ga", 0.7538, 0.5061, 0.3663], ["P", 0.125, 0.125, 0.3185], ["As", 0.375, 0.375, 0.3185], ["P", 0.125, 0.625, 0.3185], ["As", 0.375, 0.875, 0.3185], ["P", 0.625, 0.125, 0.3185], ["As", 0.875, 0.375, 0.3185], ["P", 0.625, 0.625, 0.3185], ["As", 0.875, 0.875, 0.3185], ["Ga", 0.0044, 0.0, 0.273], ["Ga", 0.2456, 0.25, 0.273], ["Ga", 0.0044, 0.5, 0.273], ["Ga", 0.2456, 0.75, 0.273], ["Ga", 0.5044, 0.0, 0.273], ["Ga", 0.7456, 0.25, 0.273], ["Ga", 0.5044, 0.5, 0.273], ["Ga", 0.7456, 0.75, 0.273], ["P", 0.125, 0.375, 0.2275], ["As", 0.375, 0.125, 0.2275], ["P", 0.125, 0.875, 0.2275], ["As", 0.375, 0.625, 0.2275], ["P", 0.625, 0.375, 0.2275], ["As", 0.875, 0.125, 0.2275], ["P", 0.625, 0.875, 0.2275], ["As", 0.875, 0.625, 0.2275], ["Ga", 0.0044, 0.25, 0.182], ["Ga", 0.2456, 0.0, 0.182], ["Ga", 0.0044, 0.75, 0.182], ["Ga", 0.2456, 0.5, 0.182], ["Ga", 0.5044, 0.25, 0.182], ["Ga", 0.7456, 0.0, 0.182], ["Ga", 0.5044, 0.75, 0.182], ["Ga", 0.7456, 0.5, 0.182], ["P", 0.125, 0.125, 0.1365], ["As", 0.375, 0.375, 0.1365], ["P", 0.125, 0.625, 0.1365], ["As", 0.375, 0.875, 0.1365], ["P", 0.625, 0.125, 0.1365], ["As", 0.875, 0.375, 0.1365], ["P", 0.625, 0.625, 0.1365], ["As", 0.875, 0.875, 0.1365], ["Ga", 0.9977, 0.0093, 0.0909], ["Ga", 0.2478, 0.2465, 0.0899], ["Ga", 0.0096, 0.498, 0.09], ["Ga", 0.2506, 0.7475, 0.0898], ["Ga", 0.5157, 0.991, 0.0895], ["Ga", 0.7437, 0.2452, 0.0915], ["Ga", 0.4958, 0.5064, 0.0909], ["Ga", 0.7515, 0.7456, 0.0928], ["P", 0.1176, 0.3624, 0.0433], ["As", 0.3957, 0.1277, 0.0435], ["P", 0.1269, 0.8854, 0.0478], ["As", 0.3651, 0.6184, 0.0397], ["P", 0.6213, 0.3765, 0.0513], ["As", 0.8625, 0.1207, 0.042], ["P", 0.6373, 0.8574, 0.044], ["As", 0.8791, 0.6262, 0.0458], ["Ga", 0.9497, 0.2852, 0.9991], ["Ga", 0.2391, 0.0245, 0.0072], ["Ga", 0.9934, 0.7705, 0.0046], ["Ga", 0.2488, 0.4576, 0.9942], ["Ga", 0.4989, 0.2826, 0.9985], ["Ga", 0.7709, 0.9613, 0.994], ["Ga", 0.5367, 0.7068, 0.9994], ["Ga", 0.7449, 0.4916, 0.0055], ["O", 0.1749, 0.8891, 0.8059], ["Ti", 0.69, 0.9584, 0.5342], ["O", 0.6019, 0.1085, 0.6894], ["O", 0.6047, 0.6488, 0.4846], ["O", 0.2134, 0.3908, 0.742], ["O", 0.1181, 0.1232, 0.4778], ["Ti", 0.1587, 0.3538, 0.6848], ["Ti", 0.8982, 0.4037, 0.5382], ["O", 0.0899, 0.7349, 0.9573], ["O", 0.5422, 0.8061, 0.9526], ["O", 0.7815, 0.0978, 0.7471], ["O", 0.1629, 0.7405, 0.7286], ["O", 0.3706, 0.7239, 0.5206], ["O", 0.5467, 0.9778, 0.4987], ["Ti", 0.218, 0.6365, 0.9203], ["O", 0.902, 0.8769, 0.9684], ["Ti", 0.0497, 0.6298, 0.548], ["O", 0.9813, 0.1987, 0.9497], ["O", 0.6682, 0.0206, 0.9492], ["O", 0.2123, 0.1043, 0.9581], ["O", 0.1269, 0.6202, 0.5963], ["Ti", 0.5438, 0.9173, 0.9123], ["Ti", 0.7359, 0.5021, 0.6119], ["O", 0.3492, 0.0177, 0.8257], ["O", 0.8463, 0.3937, 0.9774], ["O", 0.9709, 0.7763, 0.5537], ["O", 0.7947, 0.1605, 0.6215], ["O", 0.7852, 0.1567, 0.8774], ["O", 0.1577, 0.8984, 0.6588], ["O", 0.9584, 0.1021, 0.6752], ["O", 0.7204, 0.2727, 0.8078], ["O", 0.4701, 0.263, 0.8156], ["O", 0.7833, 0.6904, 0.8096], ["O", 0.5405, 0.0949, 0.8818], ["Ti", 0.701, 0.6118, 0.7593], ["O", 0.7321, 0.9418, 0.6812], ["Ti", 0.253, 0.0103, 0.7708], ["O", 0.7433, 0.3762, 0.572], ["O", 0.1108, 0.1138, 0.6114], ["O", 0.2174, 0.2015, 0.6786], ["Ti", 0.3169, 0.842, 0.6901], ["O", 0.4383, 0.5882, 0.5917], ["Ti", 0.4111, 0.8954, 0.528], ["O", 0.3867, 0.3845, 0.9729], ["Ti", 0.2878, 0.8761, 0.8592], ["O", 0.9316, 0.2543, 0.5613], ["O", 0.296, 0.5873, 0.7765], ["O", 0.9228, 0.7689, 0.877], ["Ti", 0.9021, 0.4308, 0.7042], ["O", 0.6264, 0.2513, 0.5083], ["O", 0.7436, 0.8954, 0.5885], ["O", 0.4544, 0.8592, 0.6653], ["O", 0.0927, 0.4266, 0.809], ["O", 0.6314, 0.856, 0.8677], ["Ti", 0.3468, 0.5645, 0.6408], ["O", 0.0928, 0.9819, 0.7385], ["O", 0.295, 0.0167, 0.7087], ["Ti", 0.1015, 0.437, 0.8733], ["Ti", 0.1501, 0.5365, 0.7619], ["Ti", 0.7275, 0.8658, 0.8184], ["O", 0.7635, 0.8189, 0.511], ["O", 0.6131, 0.0868, 0.5729], ["Ti", 0.0864, 0.2752, 0.7798], ["O", 0.9535, 0.5142, 0.872], ["O", 0.6417, 0.0305, 0.8073], ["Ti", 0.4743, 0.3183, 0.527], ["Ti", 0.7337, 0.195, 0.5643], ["O", 0.4465, 0.3012, 0.7031], ["Ti", 0.9243, 0.6454, 0.8384], ["Ti", 0.7942, 0.1457, 0.6871], ["Ti", 0.9749, 0.1986, 0.6186], ["O", 0.6115, 0.4564, 0.7549], ["O", 0.011, 0.3034, 0.7289], ["Dy", 0.511, 0.4812, 0.9242], ["O", 0.5874, 0.4534, 0.8599], ["Ti", 0.0661, 0.8212, 0.7619], ["O", 0.6975, 0.6684, 0.7044], ["Ti", 0.8218, 0.7524, 0.5758], ["Ti", 0.5429, 0.43, 0.6985], ["Ti", 0.6415, 0.01, 0.7425], ["Ti", 0.7984, 0.7955, 0.6903], ["Ti", 0.6606, 0.1579, 0.9141], ["O", 0.3267, 0.248, 0.5116], ["O", 0.3724, 0.8331, 0.7493], ["O", 0.3826, 0.7589, 0.8412], ["O", 0.1692, 0.7867, 0.8881], ["Ti", 0.1255, 0.0452, 0.68], ["O", 0.4193, 0.0997, 0.6393], ["O", 0.6229, 0.574, 0.9746], ["O", 0.2083, 0.1621, 0.7792], ["O", 0.532, 0.8264, 0.5639], ["O", 0.8706, 0.7515, 0.6372], ["O", 0.5569, 0.6599, 0.7843], ["Dy", 0.2969, 0.1669, 0.5889], ["O", 0.056, 0.996, 0.8971], ["O", 0.4758, 0.0729, 0.7554], ["O", 0.2139, 0.5503, 0.8683], ["O", 0.6202, 0.4403, 0.6465], ["O", 0.1539, 0.4964, 0.9456], ["O", 0.3457, 0.895, 0.4687], ["O", 0.7934, 0.0808, 0.5247], ["O", 0.6771, 0.6404, 0.5814], ["O", 0.0439, 0.4698, 0.5168], ["O", 0.3701, 0.6218, 0.9339], ["O", 0.8407, 0.5106, 0.7499], ["Ti", 0.5145, 0.6601, 0.5481], ["O", 0.2546, 0.4302, 0.6445], ["O", 0.9653, 0.1956, 0.8093], ["Ti", 0.4895, 0.104, 0.8189], ["O", 0.5899, 0.2851, 0.9459], ["Ti", 0.0207, 0.8454, 0.9146], ["O", 0.4742, 0.4789, 0.5114], ["O", 0.8891, 0.5655, 0.5655], ["O", 0.4408, 0.5507, 0.6896], ["O", 0.7895, 0.3007, 0.6968], ["O", 0.3785, 0.9261, 0.9053], ["Ti", 0.8177, 0.1346, 0.8171], ["Dy", 0.5829, 0.9715, 0.6307], ["Dy", 0.0664, 0.6998, 0.6614], ["O", 0.1384, 0.279, 0.8828], ["O", 0.0205, 0.3338, 0.646], ["O", 0.8389, 0.3801, 0.4852], ["O", 0.6885, 0.8554, 0.7579], ["O", 0.0632, 0.5277, 0.7049], ["O", 0.1337, 0.6589, 0.4875], ["O", 0.854, 0.9604, 0.8207], ["O", 0.4515, 0.2992, 0.5815], ["Ti", 0.0995, 0.1469, 0.9179], ["O", 0.8527, 0.51, 0.654], ["O", 0.0393, 0.6689, 0.7965], ["Ti", 0.5956, 0.3703, 0.8105], ["Ti", 0.4257, 0.1414, 0.6957], ["Ti", 0.4047, 0.7066, 0.7853], ["O", 0.272, 0.698, 0.6583], ["O", 0.3295, 0.9943, 0.5597], ["O", 0.9353, 0.7927, 0.7214]]}, "structure_after_r2scan": {"lattice_angstrom": [[11.115, 0.0, 0.0], [0.0, 11.115, 0.0], [0.0, 0.0, 30.533]], "sites_fractional": [["Ga", 0.034, 0.029, 0.4447], ["Ga", 0.2403, 0.2249, 0.4605], ["Ga", 0.0545, 0.5286, 0.4568], ["Ga", 0.2671, 0.7458, 0.4639], ["Ga", 0.4833, 0.972, 0.4409], ["Ga", 0.7347, 0.2751, 0.4583], ["Ga", 0.5225, 0.5279, 0.4546], ["Ga", 0.7281, 0.7398, 0.4578], ["P", 0.1373, 0.3739, 0.4133], ["As", 0.3765, 0.1317, 0.4075], ["P", 0.1301, 0.8709, 0.4102], ["As", 0.3723, 0.6243, 0.4103], ["P", 0.622, 0.3862, 0.4086], ["As", 0.8607, 0.1299, 0.4146], ["P", 0.6298, 0.8644, 0.4046], ["As", 0.8829, 0.6261, 0.4166], ["Ga", 0.0019, 0.2524, 0.3672], ["Ga", 0.2447, 0.9997, 0.364], ["Ga", 0.0028, 0.7525, 0.3659], ["Ga", 0.2464, 0.4979, 0.3642], ["Ga", 0.5067, 0.2548, 0.3633], ["Ga", 0.7476, 0.0018, 0.3637], ["Ga", 0.5009, 0.7444, 0.3624], ["Ga", 0.7538, 0.5065, 0.3656], ["P", 0.125, 0.125, 0.3185], ["As", 0.375, 0.375, 0.3185], ["P", 0.125, 0.625, 0.3185], ["As", 0.375, 0.875, 0.3185], ["P", 0.625, 0.125, 0.3185], ["As", 0.875, 0.375, 0.3185], ["P", 0.625, 0.625, 0.3185], ["As", 0.875, 0.875, 0.3185], ["Ga", 0.0044, 0.0, 0.273], ["Ga", 0.2456, 0.25, 0.273], ["Ga", 0.0044, 0.5, 0.273], ["Ga", 0.2456, 0.75, 0.273], ["Ga", 0.5044, 0.0, 0.273], ["Ga", 0.7456, 0.25, 0.273], ["Ga", 0.5044, 0.5, 0.273], ["Ga", 0.7456, 0.75, 0.273], ["P", 0.125, 0.375, 0.2275], ["As", 0.375, 0.125, 0.2275], ["P", 0.125, 0.875, 0.2275], ["As", 0.375, 0.625, 0.2275], ["P", 0.625, 0.375, 0.2275], ["As", 0.875, 0.125, 0.2275], ["P", 0.625, 0.875, 0.2275], ["As", 0.875, 0.625, 0.2275], ["Ga", 0.0044, 0.25, 0.182], ["Ga", 0.2456, 0.0, 0.182], ["Ga", 0.0044, 0.75, 0.182], ["Ga", 0.2456, 0.5, 0.182], ["Ga", 0.5044, 0.25, 0.182], ["Ga", 0.7456, 0.0, 0.182], ["Ga", 0.5044, 0.75, 0.182], ["Ga", 0.7456, 0.5, 0.182], ["P", 0.125, 0.125, 0.1365], ["As", 0.375, 0.375, 0.1365], ["P", 0.125, 0.625, 0.1365], ["As", 0.375, 0.875, 0.1365], ["P", 0.625, 0.125, 0.1365], ["As", 0.875, 0.375, 0.1365], ["P", 0.625, 0.625, 0.1365], ["As", 0.875, 0.875, 0.1365], ["Ga", 0.9967, 0.0099, 0.0909], ["Ga", 0.2472, 0.2452, 0.0905], ["Ga", 0.0094, 0.498, 0.09], ["Ga", 0.2489, 0.7489, 0.0902], ["Ga", 0.5142, 0.992, 0.0889], ["Ga", 0.7431, 0.2452, 0.0913], ["Ga", 0.4994, 0.505, 0.0912], ["Ga", 0.7512, 0.7462, 0.0916], ["P", 0.1193, 0.361, 0.0449], ["As", 0.3928, 0.1278, 0.0425], ["P", 0.1244, 0.8845, 0.0481], ["As", 0.3733, 0.6238, 0.0413], ["P", 0.6225, 0.3759, 0.0499], ["As", 0.8599, 0.1204, 0.0416], ["P", 0.6367, 0.8604, 0.0421], ["As", 0.8793, 0.6265, 0.0446], ["Ga", 0.9501, 0.2874, 0.0004], ["Ga", 0.2369, 0.0203, 0.0065], ["Ga", 0.9898, 0.7756, 0.0036], ["Ga", 0.2599, 0.4658, 0.0017], ["Ga", 0.4988, 0.2805, 0.9974], ["Ga", 0.7671, 0.9647, 0.9906], ["Ga", 0.5409, 0.7089, 0.9973], ["Ga", 0.7451, 0.4926, 0.0038], ["O", 0.1541, 0.8794, 0.8037], ["Ti", 0.6957, 0.9549, 0.5318], ["O", 0.6485, 0.0977, 0.6765], ["O", 0.6075, 0.6488, 0.4825], ["O", 0.1928, 0.3756, 0.7401], ["O", 0.1235, 0.123, 0.4782], ["Ti", 0.1539, 0.3477, 0.6818], ["Ti", 0.9106, 0.3973, 0.5339], ["O", 0.0895, 0.7471, 0.9565], ["O", 0.531, 0.803, 0.9489], ["O", 0.7894, 0.0802, 0.7396], ["O", 0.1516, 0.7186, 0.7287], ["O", 0.3737, 0.7215, 0.5185], ["O", 0.5524, 0.9752, 0.497], ["Ti", 0.205, 0.6317, 0.922], ["O", 0.897, 0.8779, 0.9669], ["Ti", 0.0514, 0.6278, 0.5462], ["O", 0.9769, 0.1909, 0.9528], ["O", 0.6613, 0.0166, 0.9437], ["O", 0.2076, 0.088, 0.9553], ["O", 0.1249, 0.6099, 0.5949], ["Ti", 0.5409, 0.9091, 0.9067], ["Ti", 0.7439, 0.4978, 0.6059], ["O", 0.3505, 0.9981, 0.8104], ["O", 0.8497, 0.3956, 0.9765], ["O", 0.9745, 0.7744, 0.5554], ["O", 0.8111, 0.1739, 0.6178], ["O", 0.7801, 0.1502, 0.8737], ["O", 0.1469, 0.875, 0.6571], ["O", 0.9622, 0.0864, 0.6677], ["O", 0.665, 0.2243, 0.804], ["O", 0.4312, 0.2418, 0.8029], ["O", 0.7784, 0.6757, 0.8099], ["O", 0.5383, 0.0863, 0.8722], ["Ti", 0.6958, 0.5892, 0.761], ["O", 0.686, 0.8896, 0.6771], ["Ti", 0.2118, 0.0045, 0.7688], ["O", 0.7568, 0.3707, 0.567], ["O", 0.1304, 0.1012, 0.6118], ["O", 0.22, 0.1894, 0.6847], ["Ti", 0.3087, 0.8204, 0.6855], ["O", 0.4387, 0.5871, 0.5917], ["Ti", 0.4196, 0.8894, 0.526], ["O", 0.3877, 0.3873, 0.9741], ["Ti", 0.2828, 0.8665, 0.8521], ["O", 0.9529, 0.2484, 0.5558], ["O", 0.2888, 0.5611, 0.7743], ["O", 0.9199, 0.7521, 0.878], ["Ti", 0.892, 0.4268, 0.7024], ["O", 0.6306, 0.2514, 0.5061], ["O", 0.747, 0.8945, 0.5863], ["O", 0.425, 0.8493, 0.6512], ["O", 0.0707, 0.4182, 0.8033], ["O", 0.6277, 0.8398, 0.8636], ["Ti", 0.3584, 0.5458, 0.6422], ["O", 0.0708, 0.9643, 0.7345], ["O", 0.2825, 0.9929, 0.7115], ["Ti", 0.0638, 0.4182, 0.8646], ["Ti", 0.1387, 0.534, 0.7582], ["Ti", 0.7225, 0.8505, 0.8139], ["O", 0.771, 0.8183, 0.5089], ["O", 0.6188, 0.0863, 0.5719], ["Ti", 0.0576, 0.2688, 0.7739], ["O", 0.9134, 0.4888, 0.8661], ["O", 0.6381, 0.9994, 0.7979], ["Ti", 0.4808, 0.319, 0.525], ["Ti", 0.7369, 0.1919, 0.5614], ["O", 0.4692, 0.2855, 0.6989], ["Ti", 0.9165, 0.6326, 0.8385], ["Ti", 0.7951, 0.1609, 0.683], ["Ti", 0.9873, 0.1879, 0.6118], ["O", 0.6103, 0.438, 0.7553], ["O", 0.9872, 0.2883, 0.7203], ["Dy", 0.5044, 0.4769, 0.9232], ["O", 0.5581, 0.4172, 0.8572], ["Ti", 0.0478, 0.8028, 0.7587], ["O", 0.6886, 0.6292, 0.7038], ["Ti", 0.8215, 0.7497, 0.5735], ["Ti", 0.5714, 0.4083, 0.6934], ["Ti", 0.6545, 0.9904, 0.731], ["Ti", 0.7792, 0.7629, 0.6897], ["Ti", 0.6481, 0.1523, 0.9081], ["O", 0.3322, 0.2481, 0.5109], ["O", 0.3892, 0.7888, 0.7378], ["O", 0.3663, 0.7438, 0.8329], ["O", 0.1663, 0.7899, 0.886], ["Ti", 0.119, 0.0289, 0.6737], ["O", 0.4177, 0.0976, 0.6414], ["O", 0.621, 0.5728, 0.9724], ["O", 0.1737, 0.1553, 0.7813], ["O", 0.5406, 0.8216, 0.5606], ["O", 0.8561, 0.7353, 0.6352], ["O", 0.5563, 0.6411, 0.7877], ["Dy", 0.3081, 0.1644, 0.584], ["O", 0.0361, 0.9979, 0.894], ["O", 0.4954, 0.0659, 0.7409], ["O", 0.1573, 0.5438, 0.8727], ["O", 0.6231, 0.4359, 0.6369], ["O", 0.1556, 0.5196, 0.9603], ["O", 0.3495, 0.8963, 0.4676], ["O", 0.7988, 0.0796, 0.5227], ["O", 0.6792, 0.634, 0.5762], ["O", 0.0544, 0.4676, 0.5141], ["O", 0.3619, 0.6115, 0.9247], ["O", 0.844, 0.4998, 0.7512], ["Ti", 0.5141, 0.6513, 0.5459], ["O", 0.264, 0.4098, 0.644], ["O", 0.9315, 0.2017, 0.8035], ["Ti", 0.489, 0.0907, 0.8065], ["O", 0.5823, 0.2754, 0.9433], ["Ti", 0.0182, 0.8444, 0.9116], ["O", 0.4799, 0.4819, 0.5118], ["O", 0.8934, 0.5606, 0.5609], ["O", 0.4573, 0.5261, 0.6885], ["O", 0.7568, 0.3173, 0.6958], ["O", 0.379, 0.9225, 0.8951], ["Ti", 0.7978, 0.1138, 0.8148], ["Dy", 0.5695, 0.9582, 0.6245], ["Dy", 0.0559, 0.6841, 0.6581], ["O", 0.1175, 0.2726, 0.8826], ["O", 0.0295, 0.3213, 0.6392], ["O", 0.849, 0.3752, 0.4813], ["O", 0.7065, 0.8314, 0.752], ["O", 0.0595, 0.5124, 0.7001], ["O", 0.1331, 0.6623, 0.486], ["O", 0.8491, 0.9482, 0.8191], ["O", 0.4628, 0.2942, 0.5795], ["Ti", 0.089, 0.1399, 0.9185], ["O", 0.8578, 0.5032, 0.6505], ["O", 0.0305, 0.6543, 0.7945], ["Ti", 0.5607, 0.3455, 0.8058], ["Ti", 0.3901, 0.1407, 0.6954], ["Ti", 0.4025, 0.68, 0.7799], ["O", 0.2661, 0.6663, 0.6615], ["O", 0.35, 0.9911, 0.5613], ["O", 0.9257, 0.7662, 0.7174]]}, "definitions": "The barrier for holes is the channel's valence edge less the insulator's, and that for electrons is the insulator's conduction edge less the channel's. By our own rule, the glass's valence edge passes over one filled level for every 20 anions, which in oxides usually puts it 0.2 to 0.7 eV under the highest, and with nitrogen can put it further. Its conduction edge passes over up to as many empty levels that are spread over fewer than ten atoms.", "run_times": ["r²SCAN and HSE06 on the channel's crystal in our DFT code (8 atoms): 49 s on 16 vCPUs (AMD EPYC).", "melt, quench and vibrations of the glass with PET-MAD, 6 runs (106 atoms): 1,213 to 2,264 s each on 4 vCPUs (AMD EPYC, Intel Xeon).", "r²SCAN relaxation of the glass in our DFT code, 6 runs (106 atoms): 212 to 437 s each on 16 vCPUs (AMD EPYC, Intel Xeon).", "levels of the glass in our DFT code, once with HSE06 and twice with dielectric-dependent PBE0, 6 runs (106 atoms): 451 to 888 s each on 16 vCPUs (AMD EPYC, Intel Xeon).", "melt and quench of the insulator on the channel with PET-MAD, 10 runs (224 atoms): 510 to 1,160 s each on 16 vCPUs (AMD EPYC, Intel Xeon).", "r²SCAN relaxation of the stack in our DFT code, 10 runs (224 atoms): 182 to 476 s each on 16 vCPUs (AMD EPYC, Intel Xeon)."]}